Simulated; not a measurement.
{"series": "Adatoms on Au(111) under 3% of biaxial compression", "what_changes": "the adatom", "about": "These values are gathered from the members' own records, and the series may have further members that aren't given here. A pair of members is compared in the methods that have both. The methods disagree on it if two put it in opposite orders, each by more than any stated margin, and it's otherwise too close to tell if one is within that margin. Signs are counted likewise. A percentage is null where the mean size is within the margin. Agreement between methods doesn't show that they're right.", "quantities": [{"quantity": "barrier for hopping, in the easiest direction, in eV", "methods_and_checks": ["Plane-wave PAW in the DFT code. Sites and paths were searched on a learned potential that was corrected to each member's first method, and were converged in every semilocal one, while any hybrid's values are single points. A barrier for hopping is the highest saddle on the lowest route that was found from the adatom's lowest site to a copy of it, less that site's energy. On flat faces, mostly of metals, r²SCAN+rVV10's barriers have a median error of 26% against 87 measurements, which misses our mark of 20%. No strained, capped, alloyed or partly covered metal was among them."], "members": [{"member": "Al", "r²SCAN+rVV10": 0.102, "PBEsol": 0.109, "RPBE": 0.063}, {"member": "Ti", "note": "Its own record lists a doubt, and the adatom is only metastable on the surface.", "r²SCAN+rVV10": 0.064, "PBEsol": 0.023, "RPBE": 0.077}, {"member": "Mn", "note": "Its own record lists a doubt, and the adatom is only metastable on the surface.", "r²SCAN+rVV10": 0.045, "PBEsol": 0.064, "RPBE": 0.021}, {"member": "Co", "r²SCAN+rVV10": 0.037, "PBEsol": 0.079, "RPBE": 0.007}, {"member": "Ni", "note": "Its own record lists a doubt, and the adatom is only metastable on the surface.", "PBEsol": 0.1, "RPBE": 0.047}, {"member": "Cu", "r²SCAN+rVV10": 0.059, "PBEsol": 0.093, "RPBE": 0.039}, {"member": "Mo", "note": "Its own record lists a doubt, and the adatom is only metastable on the surface.", "r²SCAN+rVV10": 0.028, "PBEsol": 0.048, "RPBE": 0.023}, {"member": "Ru", "r²SCAN+rVV10": 0.106, "PBEsol": 0.059, "RPBE": 0.125}, {"member": "Ag", "r²SCAN+rVV10": 0.038, "PBEsol": 0.061, "RPBE": 0.034}, {"member": "Ta", "note": "Its own record lists a doubt, and the adatom is only metastable on the surface. A rearranged structure has an adsorption energy of -7.58 eV in r²SCAN+rVV10.", "RPBE": 0.738}, {"member": "W", "note": "Its own record lists a doubt, and the adatom is only metastable on the surface. A rearranged structure has an adsorption energy of -5.21 eV in r²SCAN+rVV10.", "r²SCAN+rVV10": 0.064, "PBEsol": 0.093, "RPBE": 0.131}, {"member": "Ir", "note": "Its own record lists a doubt.", "r²SCAN+rVV10": 0.159, "PBEsol": 0.124, "RPBE": 0.193}, {"member": "Pt", "r²SCAN+rVV10": 0.068, "PBEsol": 0.087, "RPBE": 0.081}, {"member": "Au", "r²SCAN+rVV10": 0.061, "PBEsol": 0.086, "RPBE": 0.06}], "agreement": {"margin": 0.02, "all methods": {"on_each_member's_sign": {"agree": 12, "disagree": 0, "too_close_to_tell": 1}, "on_each_pair's_order": {"agree": 26, "disagree": 13, "too_close_to_tell": 39}}, "PBEsol against RPBE": {"on_each_member's_sign": {"agree": 12, "disagree": 0, "too_close_to_tell": 1}, "on_each_pair's_order": {"agree": 29, "disagree": 11, "too_close_to_tell": 38}, "mean_difference": 0.00962, "mean_absolute_difference_as_percent_of_the_mean_size": 64.3, "mean_absolute_difference_in_changes_between_members_as_percent_of_their_mean_size": 95.4}, "r²SCAN+rVV10 against RPBE": {"on_each_member's_sign": {"agree": 11, "disagree": 0, "too_close_to_tell": 1}, "on_each_pair's_order": {"agree": 38, "disagree": 1, "too_close_to_tell": 27}, "mean_difference": -0.00192, "mean_absolute_difference_as_percent_of_the_mean_size": 31.5, "mean_absolute_difference_in_changes_between_members_as_percent_of_their_mean_size": 55.2}}}, {"quantity": "barrier for exchange with a surface atom, in eV", "methods_and_checks": ["Plane-wave PAW in the DFT code. Sites and paths were searched on a learned potential that was corrected to each member's first method, and were converged in every semilocal one, while any hybrid's values are single points. In an exchange the adatom takes a surface atom's place, and that atom becomes the adatom. On flat faces, mostly of metals, r²SCAN+rVV10's barriers have a median error of 26% against 87 measurements, which misses our mark of 20%. No strained, capped, alloyed or partly covered metal was among them."], "members": [{"member": "Al", "r²SCAN+rVV10": 0.299, "PBEsol": 0.391, "RPBE": 0.126}, {"member": "Ti", "note": "Its own record lists a doubt, and the adatom is only metastable on the surface.", "r²SCAN+rVV10": 0.471, "PBEsol": 0.489, "RPBE": 0.18}, {"member": "Ta", "note": "Its own record lists a doubt, and the adatom is only metastable on the surface. A rearranged structure has an adsorption energy of -7.58 eV in r²SCAN+rVV10.", "r²SCAN+rVV10": 0.094, "PBEsol": 0.26}, {"member": "W", "note": "Its own record lists a doubt, and the adatom is only metastable on the surface. A rearranged structure has an adsorption energy of -5.21 eV in r²SCAN+rVV10.", "r²SCAN+rVV10": 0.33, "PBEsol": 0.32}, {"member": "Ir", "note": "Its own record lists a doubt.", "r²SCAN+rVV10": 0.614, "PBEsol": 0.789, "RPBE": 0.428}], "agreement": {"margin": 0.02, "all methods": {"on_each_member's_sign": {"agree": 5, "disagree": 0}, "on_each_pair's_order": {"agree": 9, "disagree": 1}}, "PBEsol against r²SCAN+rVV10": {"on_each_member's_sign": {"agree": 5, "disagree": 0}, "on_each_pair's_order": {"agree": 9, "disagree": 1}, "mean_difference": 0.0882, "mean_absolute_difference_as_percent_of_the_mean_size": 25.5, "mean_absolute_difference_in_changes_between_members_as_percent_of_their_mean_size": 42.7}, "RPBE against r²SCAN+rVV10": {"on_each_member's_sign": {"agree": 3, "disagree": 0}, "on_each_pair's_order": {"agree": 3, "disagree": 0}, "mean_difference": -0.217, "mean_absolute_difference_as_percent_of_the_mean_size": 47.0, "mean_absolute_difference_in_changes_between_members_as_percent_of_their_mean_size": 37.5}}}, {"quantity": "adsorption energy, in eV", "methods_and_checks": ["Plane-wave PAW in the DFT code. Sites and paths were searched on a learned potential that was corrected to each member's first method, and were converged in every semilocal one, while any hybrid's values are single points. An adsorption energy is from the clean slab and the free atom, and is negative where the atom binds. Against 26 measured adsorption energies of metal atoms, nearly all on metals, r²SCAN+rVV10's median error is 26% (0.53 eV; always guessing the measured median gives 15%), and it binds too strongly in 21. That misses our mark of 10%."], "members": [{"member": "Al", "r²SCAN+rVV10": -3.704, "PBEsol": -3.739, "RPBE": -3.022}, {"member": "Ti", "note": "Its own record lists a doubt, and the adatom is only metastable on the surface.", "r²SCAN+rVV10": -3.781, "PBEsol": -4.249, "RPBE": -3.459}, {"member": "Mn", "note": "Its own record lists a doubt, and the adatom is only metastable on the surface.", "r²SCAN+rVV10": -2.967, "PBEsol": -3.02, "RPBE": -2.286}, {"member": "Co", "r²SCAN+rVV10": -3.062, "PBEsol": -3.203, "RPBE": -2.308}, {"member": "Ni", "note": "Its own record lists a doubt, and the adatom is only metastable on the surface.", "r²SCAN+rVV10": -3.086, "PBEsol": -3.474, "RPBE": -2.505}, {"member": "Cu", "r²SCAN+rVV10": -3.03, "PBEsol": -2.921, "RPBE": -2.17}, {"member": "Mo", "note": "Its own record lists a doubt, and the adatom is only metastable on the surface.", "r²SCAN+rVV10": -2.576, "PBEsol": -2.852, "RPBE": -2.071}, {"member": "Ru", "r²SCAN+rVV10": -3.19, "PBEsol": -3.592, "RPBE": -2.565}, {"member": "Ag", "r²SCAN+rVV10": -2.527, "PBEsol": -2.362, "RPBE": -1.638}, {"member": "Ta", "note": "Its own record lists a doubt, and the adatom is only metastable on the surface. A rearranged structure has an adsorption energy of -7.58 eV in r²SCAN+rVV10.", "r²SCAN+rVV10": -4.424, "PBEsol": -4.956, "RPBE": -4.603}, {"member": "W", "note": "Its own record lists a doubt, and the adatom is only metastable on the surface. A rearranged structure has an adsorption energy of -5.21 eV in r²SCAN+rVV10.", "r²SCAN+rVV10": -3.13, "PBEsol": -3.536, "RPBE": -2.689}, {"member": "Ir", "note": "Its own record lists a doubt.", "r²SCAN+rVV10": -3.575, "PBEsol": -4.239, "RPBE": -3.063}, {"member": "Pt", "r²SCAN+rVV10": -4.012, "PBEsol": -4.226, "RPBE": -3.188}, {"member": "Au", "r²SCAN+rVV10": -2.855, "PBEsol": -2.734, "RPBE": -1.881}], "agreement": {"margin": 0.02, "all methods": {"on_each_member's_sign": {"agree": 14, "disagree": 0}, "on_each_pair's_order": {"agree": 84, "disagree": 5, "too_close_to_tell": 2}}, "PBEsol against r²SCAN+rVV10": {"on_each_member's_sign": {"agree": 14, "disagree": 0}, "on_each_pair's_order": {"agree": 85, "disagree": 4, "too_close_to_tell": 2}, "mean_difference": -0.227, "mean_absolute_difference_as_percent_of_the_mean_size": 8.7, "mean_absolute_difference_in_changes_between_members_as_percent_of_their_mean_size": 49.6}, "RPBE against r²SCAN+rVV10": {"on_each_member's_sign": {"agree": 14, "disagree": 0}, "on_each_pair's_order": {"agree": 86, "disagree": 5}, "mean_difference": 0.605, "mean_absolute_difference_as_percent_of_the_mean_size": 19.2, "mean_absolute_difference_in_changes_between_members_as_percent_of_their_mean_size": 50.4}}}]}